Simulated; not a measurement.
{"formula": "Sc3PdPt2", "space_group": "P4/mmm", "property": "electric field gradients and quadrupole couplings", "method": {"name": "r²SCAN", "program": "dft", "known_error": "In our tests on 74 crystals, 83 quadrupole couplings of various elements lay typically 10% from the measured ones, and within 25% four times in five, though small ones can be far off."}, "notes": ["Spin–orbit coupling is left out, which can move the gradients at and beside Pt. In our tests it moved some heavy elements' by next to nothing, and Bi's in Bi₂Se₃ by over half."], "caution": "Some of these results are doubtful; see the notes after them.", "structure": {"cell": {"a": 3.29, "c": 9.85}, "sites": [["Sc", "1a", 0, 0, 0], ["Sc", "2g", 0, 0, 0.3308], ["Pd", "1d", 0.5, 0.5, 0.5], ["Pt", "2h", 0.5, 0.5, 0.1666]], "relaxed_in": "r²SCAN", "starting_structure": "a calculated one from the Alexandria database"}, "values": {"sites": null}, "ground_state": {"method": "r²SCAN", "program": "dft", "energy_above_hull_meV_per_atom": 18, "magnetic_order": "none"}, "notes_on_the_results": {"notes": ["The gradients are for atoms at rest. Vzz is the tensor's principal value of largest size, in 10²¹ V/m², and η its asymmetry. A site's number counts its element's sites in the structure's order. None is given as a value, since a gradient at Pt didn't settle.", "The gradient at Pt didn't settle, since its Vzz of about −1.43 changes by 0.45 on a coarser mesh of k-points.", "Vzz at other sites: Sc1 +0.18, Sc2 −0.02, Pd −0.36. Vzz at Sc is unsure, since it changes much with the k-points.", "At another element's site that isn't called unsure, a coarser mesh of k-points may change the gradient by up to a quarter, or by 0.04 × 10²¹ V/m² where it is small.", "The remaining notes are on the crystal's structure and ground state.", "Another structure of this formula, one from Alexandria in space group P-3m1, lies 16 meV per atom below the crystal."]}, "run_times": {"this_property": ["r²SCAN single point with electric field gradients (6 atoms, 3,888 k-points, 800 eV cutoff): 28 s on 16 vCPUs (AMD EPYC).", "r²SCAN single point with electric field gradients (6 atoms, 1,800 k-points, 800 eV cutoff): 36 s on 4 vCPUs (AMD EPYC).", "Together these used 9.9 vCPU-minutes."]}}